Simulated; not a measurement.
{"step": "SiBr3CH3* → SiBr3* + CH3*", "face": "tetragonal MoSi₂(112)", "about": "Part of a network of reactions for the thermal atomic layer deposition of MoSi2 on itself. The slab was cut from the crystal at rev-vdW-DF2's lattice (a = 3.215, c = 7.867 Å), and is 8.3 Å thick, with its lowest 57% of atoms held and Si outermost. In rev-vdW-DF2 it had the lowest surface energy of 19 endings of 9 low-index faces that aren't polar, each in its smallest cell, at chemical potentials midway between those of the film's equilibria with its two neighbouring solids. In rev-vdW-DF2's tests of this slab with Cl, CO and an adatom, a finer k-mesh than the energies' moved an energy of adsorption by up to 0.02 eV (1.8%), a wider cell (where the site was the same) by 0.03 eV (2.3%), and more held layers by 0.09 eV (7.4%), where the percentages are of those energies' mean size. Its outer atoms shift off their symmetric places, in patterns that lie within 0.02 eV a cell of one another. The film is taken to be this form of the crystal, though it may grow in another, or be amorphous.", "method": "Plane-wave PAW DFT in our DFT code. rev-vdW-DF2 made the structures and vibrations, from starts that learned potentials proposed, and r²SCAN+rVV10, optB88-vdW and RPBE are single points on those structures. optB88-vdW is close kin to rev-vdW-DF2, so their agreement shows little, and RPBE has no dispersion, so it binds large fragments too weakly. A star marks what is adsorbed. Each fragment is alone in its cell on a clean face, where a film that grows is crowded and rough. Energies are electronic, with no zero-point energy unless they say so. The slab is Mo24Si60, with its lowest 48 atoms held, in a cell of 1.24 nm² by 27.5 Å, with a dipole correction. Its k-mesh is 2×2 shifted for structures and 3×3 for energies, which are extrapolated from a Gaussian smearing of 0.2 eV. Each energy had a search for lower electronic states. rev-vdW-DF2's also tested for a magnet, and the other methods have spin only where it found one. Wavenumbers are with the slab held still, so by the reduced mass the stretch of a bond to one of its atoms is too low, by up to about half where that atom is much the lighter. Reactants and products are each at their lowest found, and apart, from runs that aren't among those timed here. For a metal complex that any cycle doses, a whole silane, H2, O2, O3 and N2O, that is only among the forms in which it lands from the gas. Free molecules and solids were relaxed in rev-vdW-DF2 too, in cells and meshes of their own, and each method has one cutoff for them and the slab. Atoms count as bonded within 1.22 times the sum of their covalent radii plus 0.1 Å, and hollows of different stacking aren't told apart.", "search": "The learned potential PET-MAD began 36 scans and 80 guesses with the bonds half made, and refined the lowest, which it also tried at 24 other places. Another learned potential climbed from 32 copies of the lowest tops. DFT tried 3 of the lowest paths, and a lower one may exist. Moves between sites and conformers are taken to be faster than the step. One calculator jumped between all these structures, which is the likely cause of any warning on its trajectory's energy.", "known_errors": ["Against 15 barriers of small molecules on Ru, Rh, Ir and NiAl, derived from measurements (three are those of functionals that match molecular beams, one of them RPBE), the mean absolute error was 0.41 eV (46% of the mean size) in rev-vdW-DF2, 0.50 (55%) in r²SCAN+rVV10, 0.35 (39%) in optB88-vdW and 0.16 (18%) in RPBE. On average rev-vdW-DF2 put the 7 from the gas 0.56 eV (77%) too low, the 5 splittings on the surface 0.29 eV (31%) too low and the 3 recombinations 0.28 eV (22%) too high. In rev-vdW-DF2, 29 differences between them of over 0.2 eV (0.87 on average) were 58% off, and 86% had the right sign. So rev-vdW-DF2 missed our pass mark (0.2 eV and 25%, with differences under 50% off and 85% right in sign). RPBE met it. Trends between faces are barely tested. No measured case had a halogen, a precursor or a large ligand, or was on Mo or a silicide.", "A random 162 steps were searched again on PET-MAD alone, about three times as hard and from another seed. In rev-vdW-DF2 its top was over 0.1 eV lower (about 14% of a typical barrier) in 24, and that much higher in 11. Only 10 of the lower ones were converged saddles that lead to the products, and those were at most 0.5 eV lower.", "As a test of the program alone, VASP made r²SCAN+rVV10 single points on the same structures for 1099 steps of smaller fragments without spin. Its barriers differed from our DFT code's by a mean 0.004 eV (0.6% of their mean size), and by at most 0.03."], "outcome": "The top is a saddle that was converged on DFT's forces, with a negative curvature along its mode. DFT relaxations from its two sides gave the structures before and after it. Those could stop at 0.05 eV/Å, so either may be a shelf and no true minimum.", "top_above_the_reactants_eV": {"rev-vdW-DF2": 1.54, "r²SCAN+rVV10": 1.8, "optB88-vdW": 1.56, "RPBE": 1.67, "range": "0.26 eV, 16% of their mean size (0.26 eV without RPBE)"}, "top_above_the_free_molecule_eV": {"rev-vdW-DF2": 1.0, "r²SCAN+rVV10": 1.24, "optB88-vdW": 0.91, "RPBE": 1.89, "range": "0.98 eV, 78% of their mean size (0.33 eV without RPBE)", "signs": "agree"}, "reaction_energy_eV": {"rev-vdW-DF2": -1.17, "r²SCAN+rVV10": -1.28, "optB88-vdW": -1.18, "RPBE": -1.06, "range": "0.22 eV, 19% of their mean size (0.11 eV without RPBE)", "signs": "agree"}, "rates": {"about": "By transition-state theory, at kT/h over the highest in free energy of the top and the two sides, with no tunnelling, diffusion or count of equivalent paths. Where two fragments meet, a constant is per site, and is to be multiplied by both coverages. The adsorbate's atoms vibrate harmonically on a rigid slab, with imaginary modes and those under 50 cm⁻¹ raised to that, which understates the entropy of what is loosely bound.", "°C": [200, 300, 400], "forward": {"rev-vdW-DF2_zero_point_change_to_the_top_eV": -0.06, "rev-vdW-DF2_prefactor_over_the_top_at_300_°C_per_s": "1.3e+13", "log10_rate_constant_per_s": {"rev-vdW-DF2": [-2.7, 0.1, 2.1], "r²SCAN+rVV10": [-5.5, -2.2, 0.1], "optB88-vdW": [-2.9, -0.1, 1.9], "RPBE": [-4.2, -1.1, 1.1], "range": [2.8, 2.3, 2.0], "range_without_RPBE": [2.8, 2.3, 2.0]}}, "backward": {"rev-vdW-DF2_zero_point_change_to_the_top_eV": -0.04, "rev-vdW-DF2_prefactor_over_the_top_at_300_°C_per_s": "1.4e+13", "log10_rate_constant_per_s": {"rev-vdW-DF2": [-15.3, -10.3, -6.8], "r²SCAN+rVV10": [-19.3, -13.6, -9.6], "optB88-vdW": [-15.7, -10.6, -7.0], "RPBE": [-15.6, -10.6, -7.0], "range": [4.0, 3.3, 2.8], "range_without_RPBE": [4.0, 3.3, 2.8]}}, "from_the_gas": {"about": "Of an ideal gas that is trapped at every collision, and then either leaves or takes this step, on 15 sites a nm².", "collisions_per_site_and_s_at_10_Pa": [4800.0, 4400.0, 4000.0], "log10_chance_per_collision": {"rev-vdW-DF2": [-14.5, -12.5, -11.0], "r²SCAN+rVV10": [-17.1, -14.6, -12.9], "optB88-vdW": [-13.6, -11.7, -10.4], "RPBE": [-24.0, -20.3, -17.7], "range": [10.4, 8.6, 7.3], "range_without_RPBE": [3.5, 2.9, 2.5]}}}, "in_rev-vdW-DF2": {"apart": {"SiBr3CH3*": "no bond to the slab", "SiBr3*": "Si to 1 Si", "CH3*": "C to 1 Si"}, "along_the_path": {"before": {"eV_against_the_top_on_the_structures_mesh": -1.55, "parting_C1–Si5_Å": 1.85, "bonded": "no bond to the slab"}, "top": {"eV_against_the_top_on_the_structures_mesh": 0.0, "parting_C1–Si5_Å": 2.35, "bonded": "C to 1 Si; Br to 1 Si"}, "after": {"eV_against_the_top_on_the_structures_mesh": -2.14, "parting_C1–Si5_Å": 4.05, "bonded": "C to 1 Si; Si to 1 Si; Br to 1 Si"}}, "at_the_top": {"bonds_to_the_slab_Å": {"C1–Si(s)": [2.33], "Br7–Si(s)": [2.62]}, "own_bonds_Å": {"C1–H2": 1.09, "C1–H3": 1.09, "C1–H4": 1.09, "C1–Si5": 2.35, "Si5–Br6": 2.3, "Si5–Br7": 2.46, "Si5–Br8": 2.29}, "bader_charge_e": -0.37, "bader_charges_e": {"C1": -0.36, "H2": 0.07, "H3": 0.06, "H4": 0.07, "Si5": 1.49, "Br6": -0.61, "Br7": -0.52, "Br8": -0.58}, "work_function_eV": {"clean": 4.58, "with_it": 4.86}, "largest_move_of_a_slab_atom_Å": 0.18, "wavenumbers_cm-1": "505i 17 22 26 34 47 54 85 94 118 174 220 226 262 332 384 737 880 994 1273 1321 2947 3130 3178", "structure_Å": "C1 0.00 0.00 2.20; H2 -0.67 -0.82 2.46; H3 0.85 -0.16 1.53; H4 -0.14 0.98 2.65; Si5 1.63 -0.78 3.69; Br6 3.57 0.31 3.10; Br7 1.94 -2.98 2.62; Br8 1.83 -1.41 5.88; Si(s) -1.00 0.35 0.12; Si(s) 2.12 -2.83 0.01"}}, "notes": ["SiBr3CH3* is taken as it lands from the gas, with no full bond from its Si to the slab. A form with one may be much lower, and may be the one in which it lands on another face.", "In RPBE the reactant lies above the free molecule at this structure, so that method's rates here mean little."], "run_times": ["a search for a fragment's poses with the learned potential PET-MAD (92 atoms): 768 s on 16 vCPUs (AMD EPYC).", "a search for a step's saddles with the learned potential PET-MAD (92 atoms): 3,481 s on 16 vCPUs (AMD EPYC).", "rev-vdW-DF2 search for a saddle and its ends in our DFT code, with the learned potential PET-MAD choosing the steps, 3 runs (92 atoms): 850 to 5,279 s each on 16 vCPUs (AMD EPYC).", "rev-vdW-DF2 relaxation of a slab in our DFT code (84 atoms): 23 s on 16 vCPUs (AMD EPYC).", "rev-vdW-DF2 single point on a slab in our DFT code, with a search for lower electronic states, 3 runs (84 to 92 atoms): 18 to 335 s each on 16 vCPUs (AMD EPYC).", "r²SCAN+rVV10 single point on a slab in our DFT code, with a search for lower electronic states, 2 runs (84 to 92 atoms): 123 to 185 s each on 16 vCPUs (AMD EPYC).", "optB88-vdW single point on a slab in our DFT code, with a search for lower electronic states, 2 runs (84 to 92 atoms): 34 to 65 s each on 16 vCPUs (AMD EPYC).", "RPBE single point on a slab in our DFT code, with a search for lower electronic states, 2 runs (84 to 92 atoms): 23 to 52 s each on 16 vCPUs (AMD EPYC).", "searches for saddles and their ends with a learned potential, and not DFT (92 atoms): 25 s on one shared H100.", "rev-vdW-DF2 relaxation of a held top in our DFT code, with the learned potential PET-MAD choosing the steps (92 atoms): 182 s on 16 vCPUs (AMD EPYC).", "rev-vdW-DF2 force constants of an adsorbate by finite differences in our DFT code, 2 runs (92 atoms): 438 to 452 s each on 16 vCPUs (AMD EPYC)."]}